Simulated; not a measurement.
{"formula": "K2AgNbO4", "space_group": "I-4", "property": "spin–orbit splittings at the band edges", "method": {"name": "r²SCAN with spin–orbit coupling", "program": "dft", "known_error": "In our tests on 11 semiconductors with no atom heavier than tellurium, r²SCAN's split-off energies were typically 5% under the measured ones (in Carrier and Wei, arXiv:cond-mat/0403409), while its gaps are usually too narrow, and its spin splittings have had only one test against measurement (Sakano et al., arXiv:1205.3005)."}, "notes": ["The bands, and so the gap, were made self-consistent with spin–orbit coupling, with no atom moved.", "Coordinates of k are in the reciprocal axes of the conventional cell.", "The remaining notes are on the crystal's structure and ground state.", "r²SCAN puts Cu's and Ag's filled d levels too high, so such a compound's gap is typically 0.8 to 1.5 eV too narrow, and can close."], "values": {"r²SCAN_gap_without_the_coupling_eV": 2.46, "r²SCAN_gap_with_the_coupling_eV": 2.44, "valence_top_at": "zone-boundary point k = (0, 0, 1)", "conduction_bottom_at": "Γ", "valence_spin_splitting_meV": 0, "valence_spin_splitting_coefficient_α_eV_Å": "under 0.05", "conduction_spin_splitting_meV": 0, "conduction_spin_splitting_coefficient_α_eV_Å": "under 0.05"}, "structure": {"cell": {"a": 6.291, "c": 7.254}, "sites": [["K", "2a", 0, 0, 0], ["K", "2c", 0, 0.5, 0.25], ["Ag", "2b", 0, 0, 0.5], ["Nb", "2d", 0, 0.5, 0.75], ["O", "8g", 0.1541, 0.3129, 0.6036]], "relaxed_in": "r²SCAN", "starting_structure": "a calculated one from the Alexandria database"}, "ground_state": {"method": "r²SCAN", "program": "dft", "energy_above_hull_meV_per_atom": 76, "magnetic_order": "none"}, "notes_on_the_results": {"notes": ["Without the coupling, neither edge is a threefold level that lies clear of the other bands, so no split-off energy is given.", "Spins at the valence edge: the band's two branches lie within 1 meV of each other. Near the zone-boundary point k = (0, 0, 1) they have no splitting that is linear in k, or one with a coefficient under 0.05 eV Å. The fit gives about 0.024, which is too small to be resolved here.", "Spins at the conduction edge: the band's two branches lie within 1 meV of each other. Near Γ they have no splitting that is linear in k, or one with a coefficient under 0.05 eV Å. The fit gives about 0.013, which is too small to be resolved here."]}, "run_times": {"this_property": ["r²SCAN+SOC single point with band energies (8 atoms, 4×4×4 k-mesh, with a search for the band edges over many further k-points): 13 s on 16 vCPUs (Intel Xeon)."]}}